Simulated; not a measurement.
{"formula": "Sc2Rh5ZnB2", "space_group": "P4/mbm", "property": "dilute substitutional solute", "of": {"solute": "Nb"}, "method": {"name": "r²SCAN supercell, relaxed in a fixed cell and corrected for its strain", "program": "dft", "known_error": "In pure non-magnetic metals, plain r²SCAN missed 22 measured heats of solution by 0.13 eV on average and up to 0.5, 32 changes of volume by 0.6 Å³ and up to 3.8, with transition metals' the worst, and 18 bindings with a vacancy by 0.07 eV and up to 0.2, and all three heats at saturation were 0.3 to 0.7 eV too high; no compound was checked."}, "notes": ["One atom of Nb took the place of one of Sc or Zn or Rh or B in a supercell of 80 atoms that repeats every 11.1 Å, and the atoms were relaxed in the fixed cell. Each of five unlike sites was calculated.", "An element's sites are numbered in the order in which the structure lists them."], "structure": {"cell": {"a": 9.277, "c": 3.038}, "sites": [["Sc", "4g", 0.1754, 0.6754, 0], ["Rh", "2c", 0, 0.5, 0.5], ["Rh", "8j", 0.0705, 0.2169, 0.5], ["Zn", "2a", 0, 0, 0], ["B", "4g", 0.374, 0.874, 0]], "relaxed_in": "r²SCAN", "starting_structure": "a calculated one from the Materials Cloud three-dimensional crystals database, as copied in the data set Massive Atomic Diversity"}, "values": {"replaces": "Sc", "heat_of_solution_from_its_element_eV": -1.43, "chemical_potential_of_the_replaced_atom_for_that_heat_from_its_element_eV": -2.9, "replaces_at_saturation": "Zn", "heat_of_solution_at_saturation_eV": -0.13, "change_of_volume_Å3_per_solute_atom": -0.9}, "ground_state": {"method": "r²SCAN", "program": "dft", "energy_above_hull_meV_per_atom": 0, "magnetic_order": "none"}, "notes_on_the_results": {"notes": ["Its heat of solution on Sc is −1.43 eV, counted from bcc Nb (space group Im-3m), so dissolving it gives off heat. That is for the growth of the host that favours the solute most, with a chemical potential, counted from the element at 0 K, of −2.90 eV for Sc, in equilibrium with solid Rh₅B₄ from the Materials Project, solid Sc₂Rh₆B from OQMD and solid Rh₂ZnB from OQMD. The heat would be −1.15 eV on Zn, 1.01 eV on Rh2, 1.68 eV on Rh1 and 2.66 eV on B, in the growth that favours each. So those differences needn't be site preferences. The Nb prefers the site of Sc to that of Zn by 0.75 eV where the host is grown poorest in Sc, the site of Zn to that of Sc by 0.67 eV where it is poorest in Zn, the site of Zn to that of Sc by 0.19 eV where it is poorest in Rh, and the site of Sc to that of Zn by 0.33 eV where it is poorest in B. At saturation the heat on Zn is −0.13 eV, with chemical potentials, counted from the elements at 0 K, of −0.95 eV for Nb and −1.30 eV for Zn, in equilibrium with solid Sc₃Rh₅B₂ from the Materials Project, solid ScRh₃B from the Materials Project, solid NbRh₃ from the Materials Project and solid NbB from the Materials Project. With little or no cost even then, it may dissolve far beyond the dilute limit, or form a compound that isn't listed.", "With the Nb on Sc, relaxing moves the nearest atoms: 3 B by under 0.01 Å; 10 Rh by 0.04 Å inwards; 2 Sc by 0.02 Å outwards. The Nb stays on the site, and as nearest neighbours has 3 B at 2.60 to 2.83 Å, 10 Rh at 2.73 to 2.88 Å and 2 Sc at 3.05 Å. By the cell's stress and the host's bulk modulus, each atom of Nb would shrink the crystal by 0.9 Å³, or 7% of a mean atom's volume. The Nb has next to no moment.", "On Zn the Nb would change the volume by +6.7 Å³, and has 8 Rh at 2.61 Å and 2 Zn at 3.00 Å. On Rh2 it would change the volume by +6.2 Å³, and has 2 B at 2.35 Å, 2 Zn at 2.60 Å and 2 Rh at 2.74 to 2.77 Å. On Rh1 it would change the volume by +6.4 Å³, and has 4 B at 2.30 Å and 4 Rh at 2.70 Å. On B it would change the volume by +20.2 Å³, and has 6 Rh at 2.41 Å.", "No site between the atoms was calculated. Each cell was relaxed again after the Nb had been pushed 0.3 Å off its place, so that no symmetry could hold it. That gained no more than 0.02 eV. A lower form may still have been missed. Zero-point motion and the entropy of vibrations are left out."]}, "run_times": {"this_property": ["Choice of a supercell: 3 s on 16 vCPUs (AMD EPYC).", "r²SCAN single point, 13 runs: from 13 s (20 atoms, 768 k-points) to 4.6 min (80 atoms, 192 k-points) on 16 vCPUs (AMD EPYC), summing to 26 min.", "r²SCAN relaxation in a fixed cell, 15 runs (80 atoms, 3×3×3 k-mesh): from 35 s (5 steps) to 3.1 min (6 steps) on 16 vCPUs (AMD EPYC), summing to 25 min.", "Together these used 14 vCPU-hours.", "Its runs, timed or not, include those on the perfect crystal, but not any shared ones behind its elements' energies and its competing phases."]}}